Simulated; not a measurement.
{"formula": "CaYO2(O2)", "space_group": "Cm", "property": "infrared spectrum", "method": {"name": "r²SCAN, from the harmonic vibrations at Γ and the Born charges, with those charges from Berry phases, and with the electronic permittivity in HSE06", "program": "dft", "known_error": "In our tests of r²SCAN on 200 measured infrared and Raman lines of 41 crystals, half of the frequencies were within 1.6% and nine in ten within 7%, soft ones worst, but no intensity was compared with a measurement; none of those tests was on a magnet."}, "notes": ["In our tests HSE06's electronic permittivity was 5% below the measured one in MnO, and 7 to 25% below PBEsol+U's in four oxides.", "By symmetry, the optical modes are 10A′ + 5A″, seen in both Raman and infrared spectra.", "Only a few kinds of bond are examined in naming a mode's motion, so it may also stretch others.", "The lines are at their harmonic, transverse frequencies. Stability away from Γ wasn't calculated. Intensities are areas, averaged over directions and for a mole of the formula as it's written. A relative one has the largest as 100. Brackets give the direction of the field that is absorbed. Only the main shares of the kinetic energy are given.", "The remaining notes are on the crystal's structure and ground state.", "Where the moments lie on non-metals, the gap in r²SCAN can be far narrower than a hybrid functional's.", "r²SCAN can choose the wrong magnetic order, or give one to a crystal that really has none."], "caution": "Some of these results are doubtful; see the notes after them.", "structure": {"cell": {"a": 6.779, "b": 3.711, "c": 6.678, "beta": 96.44}, "sites": [["Ca", "2a", 0, 0, 0], ["Y", "2a", 0.3694, 0, 0.4048], ["O", "2a", 0.0413, 0, 0.3717], ["O", "2a", 0.3343, 0, 0.0804], ["O", "2a", 0.598, 0, 0.7319], ["O", "2a", 0.7768, 0, 0.6678]], "relaxed_in": "r²SCAN", "starting_structure": "a calculated one from the Alexandria database"}, "values": {"infrared_active_lines": 15, "strongest_line_cm-1": 407, "its_intensity_km_per_mol": 525, "total_intensity_km_per_mol": 2764, "highest_polar_longitudinal_frequency_cm-1": 1199, "lines": [{"frequency_cm-1": 129, "symmetry": "A″ (∥ b)", "relative_intensity": 7, "raman_active": true, "kinetic_energy": "O 89%"}, {"frequency_cm-1": 133, "symmetry": "A″ (∥ b)", "relative_intensity": 11, "raman_active": true, "kinetic_energy": "O 73%, Y 23%"}, {"frequency_cm-1": 152, "symmetry": "A′ (⊥ b)", "relative_intensity": 25, "raman_active": true, "kinetic_energy": "O 81%", "motion": "shifts O₂ groups"}, {"frequency_cm-1": 152, "symmetry": "A″ (∥ b)", "relative_intensity": 0, "raman_active": true, "kinetic_energy": "Ca 47%, O 34%, Y 19%"}, {"frequency_cm-1": 162, "symmetry": "A′ (⊥ b)", "relative_intensity": 2, "raman_active": true, "kinetic_energy": "Ca 46%, Y 39%"}, {"frequency_cm-1": 234, "symmetry": "A′ (⊥ b)", "relative_intensity": 55, "raman_active": true, "kinetic_energy": "O 56%, Ca 42%"}, {"frequency_cm-1": 252, "symmetry": "A′ (⊥ b)", "relative_intensity": 2, "raman_active": true, "kinetic_energy": "O 46%, Y 31%, Ca 23%"}, {"frequency_cm-1": 292, "symmetry": "A′ (⊥ b)", "relative_intensity": 0, "raman_active": true, "kinetic_energy": "O 94%", "motion": "turns O₂ groups"}, {"frequency_cm-1": 374, "symmetry": "A′ (⊥ b)", "relative_intensity": 13, "raman_active": true, "kinetic_energy": "O 78%, Y 16%"}, {"frequency_cm-1": 390, "symmetry": "A″ (∥ b)", "relative_intensity": 93, "raman_active": true, "kinetic_energy": "O 79%, Ca 20%"}, {"frequency_cm-1": 407, "symmetry": "A′ (⊥ b)", "relative_intensity": 100, "raman_active": true, "kinetic_energy": "O 79%, Ca 20%"}, {"frequency_cm-1": 448, "symmetry": "A″ (∥ b)", "relative_intensity": 69, "raman_active": true, "kinetic_energy": "O 91%", "motion": "stretches Y–O"}, {"frequency_cm-1": 469, "symmetry": "A′ (⊥ b)", "relative_intensity": 74, "raman_active": true, "kinetic_energy": "O 91%", "motion": "stretches Y–O"}, {"frequency_cm-1": 501, "symmetry": "A′ (⊥ b)", "relative_intensity": 74, "raman_active": true, "kinetic_energy": "O 94%", "motion": "stretches Y–O"}, {"frequency_cm-1": 1198, "symmetry": "A′ (⊥ b)", "relative_intensity": 2, "raman_active": true, "kinetic_energy": "O 100%", "motion": "stretches O–O"}]}, "ground_state": {"method": "r²SCAN", "program": "dft", "energy_above_hull_meV_per_atom": 104, "magnetic_order": "antiferromagnetic"}, "notes_on_the_results": {"notes": ["The second strongest line, at 390 cm⁻¹, is 93% as strong as the strongest, so a small error could make them change places.", "The Born charges, as means over directions and each element's atoms, are 2.34 for Ca, 3.40 for Y and −1.44 for O. A line's dipole needn't follow from the mean Born charges, since their principal values run from −2.67 to −0.52 for O."]}, "run_times": {"this_property": ["r²SCAN finite-difference Γ-point phonons with their ground state (12 atoms, 252 k-points, spin-polarised): 2.1 min on one H100 GPU.", "r²SCAN single point with Berry-phase polarisation, 15 runs (12 atoms, 360 k-points, spin-polarised): 21 s to 3.8 min each on 4 vCPUs, summing to 24 min.", "r²SCAN single point with Berry-phase polarisation, 10 runs (12 atoms, 360 k-points, spin-polarised): 12 to 93 s each on 16 vCPUs, summing to 5.7 min.", "HSE06 single point (12 atoms, 48 k-points, spin-polarised): 17 s on 16 vCPUs (AMD EPYC).", "HSE06 DFPT permittivity and Born charges with their ground state (12 atoms, 48 k-points, further k-points of its own for the field's response, spin-polarised): 2.0 min on 32 vCPUs (AMD EPYC).", "Together these used 4.2 vCPU-hours and 2.1 min of an H100."]}}